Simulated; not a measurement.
{"formula": "Ba3Nb6Si4O26", "space_group": "P-62m", "property": "band gap under pressure", "method": {"name": "r²SCAN, from cells of slightly less and more volume with the shape and atoms relaxed, at 0 K", "program": "dft", "known_error": "In our tests of r²SCAN on nine mostly stiff crystals without moments, the gap's dE/d ln V was on average 1.0 eV from the measured one and its dE/dP 7 meV per GPa, though a soft crystal's error per GPa can be many times that."}, "notes": ["The remaining notes are on the crystal's structure and ground state.", "The gap in r²SCAN is typically 20 to 30% too narrow, by our tests."], "caution": "Some of these results are doubtful; see the notes after them.", "structure": {"cell": {"a": 9.05, "c": 7.713}, "sites": [["Ba", "3f", 0.3978, 0, 0], ["Nb", "6i", 0.7619, 0, 0.2565], ["Si", "4h", "1/3", "2/3", 0.2924], ["O", "2d", "1/3", "2/3", 0.5], ["O", "3f", 0.7746, 0, 0], ["O", "3g", 0.7156, 0, 0.5], ["O", "6i", 0.1772, 0, 0.2703], ["O", "12l", 0.1837, 0.696, 0.2138]], "relaxed_in": "r²SCAN", "starting_structure": "a measured one from the Crystallography Open Database"}, "values": {"gap_slope_with_pressure_meV_per_GPa": 49.4, "gap_slope_with_log_volume_eV": -5.02, "least_direct_gap_slope_with_log_volume_eV": -4.76, "hydrostatic_bulk_modulus_GPa": 102}, "ground_state": {"method": "r²SCAN", "program": "dft", "energy_above_hull_meV_per_atom": 0, "band_gap_eV": 2.92, "magnetic_order": "none"}, "notes_on_the_results": {"notes": ["With 2% less and more volume (steps of 0.02 in ln V), and the shape and atoms relaxed, the pressure changes by +2.00 and −2.06 GPa, which is a bulk modulus of 102 GPa. Each 1% of volume changes a by 0.29% and c by 0.42%.", "The r²SCAN gap changes by +103 meV when squeezed and by −97 meV when stretched, so dE/d ln V is −5.02 eV and dE/dP is 49.4 meV per GPa.", "The least direct gap changes by +99 meV when squeezed and by −91 meV when stretched, so its dE/d ln V is −4.76 eV and its dE/dP is 46.9 meV per GPa.", "Its elastic constants didn't settle whether the structure is mechanically stable, and these results are for it with its symmetry kept."]}, "run_times": {"this_property": ["r²SCAN relaxation in a fixed cell, 5 runs (39 atoms, 80 k-points): from 34 s (4 steps) to 47 s (6 steps) on 16 vCPUs (AMD EPYC), summing to 3.3 min.", "r²SCAN single point with band energies, 3 runs (39 atoms, 3×3×3 k-mesh, bands at 18 k-points): 15 to 22 s each on 16 vCPUs (AMD EPYC), summing to 56 s.", "Together these used 67 vCPU-minutes."]}}